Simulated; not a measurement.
{"formula": "Ti3SnC", "space_group": "Cmcm", "property": "optical response and colour of a metal", "method": {"name": "r²SCAN", "program": "dft", "known_error": "In our tests on 21 metals, its reflectance near 633 nm missed the measured one by 4 percentage points in the median, but by 19 to 28 in copper, TiN and AuAl₂, and in an earlier test by 38 in VN."}, "notes": ["The spectrum is that of independent particles, without local fields or spin–orbit coupling. The free electrons' damping isn't calculated, but taken as 0.1 eV. The transitions between bands are smeared by 0.1 eV, and their lifetimes, which would smooth peaks and dips, are left out.", "A reflectance is a flat surface's at normal incidence, and the colour is that of its mirror reflection in daylight. They and ε are means over polarisations. The film is free-standing and has that mean ε, and the sunlight is AM1.5G. The sphere is far smaller than the wavelength, and a value for a range is a mean over photon energy. The dip is the lowest clear local minimum from 390 to 750 nm, and its place is only rough.", "The lowest plasmon is taken as the first energy at which ε₁ rises through zero with an ε₂ under 2, or under 5 if that zero is sharp. The strongest peak of energy loss can lie far higher. Over 8 eV ε₁ often grazes zero, so the plasmon can be many eV wide, and another zero could have counted. Its energy hasn't been tested against measurement."], "values": {"unscreened_plasma_energy_of_free_electrons_eV": 3.28, "least_unscreened_plasma_energy_over_polarisations_eV": 2.11, "polarisation_of_plasmon_and_onset": "along a", "lowest_plasmon_eV": 17.09, "interband_onset_eV": null, "reflectance_percent": {"450 nm": 47, "550 nm": 47, "633 nm": 44, "650 nm": 45}, "permittivity_at_633_nm": {"ε1": 5.2, "ε2": 15}, "dip_in_reflectance": {"wavelength_nm": 620, "reflectance_percent": 44}, "interband_ε2": {"0.5 eV": 54, "0.75 eV": 27, "1 eV": 23, "1.25 eV": 23, "1.5 eV": 21, "2 eV": 15, "3 eV": 14, "5 eV": 12}, "colour_CIELAB": {"L*": 74, "a*": -3, "b*": 0, "C*": 3}, "sunlight_absorbed_by_an_opaque_piece_percent": 49, "daylight_through_a_10_nm_film_percent": 27, "width_of_hyperbolic_range_eV": 0.0, "absorption_of_a_small_sphere_in_water_um2_per_um3": {"400 to 700 nm": 14, "700 to 1350 nm": 5.7}, "mean_interband_ε2_from_800_to_2500_nm": 27}, "structure": {"cell": {"a": 3.175, "b": 11.408, "c": 8.516}, "sites": [["Ti", "4c", 0, 0.0304, 0.25], ["Ti", "8f", 0, 0.3823, 0.0391], ["Sn", "4c", 0, 0.7448, 0.25], ["C", "4a", 0, 0, 0]], "relaxed_in": "r²SCAN", "starting_structure": "a calculated one from the Alexandria database"}, "ground_state": {"method": "r²SCAN", "program": "dft", "energy_above_hull_meV_per_atom": 0, "magnetic_order": "none"}, "notes_on_the_results": {"notes": ["The free electrons' plasma energy is 3.28 eV (4.3 along a, 2.1 along b and 3.1 along c). The plasmon is given for light polarised along a, where the crystal conducts best. That polarisation's ε₁ first rises through zero at 1.77 eV, but with an ε₂ of 14 that is too damped to count as a plasmon. The lowest zero that is sharp, or has little loss, is the plasmon at 17.09 eV.", "For light polarised along a, the ε₂ of the transitions between bands is already over 1 at 0.3 eV, the lowest energy that is looked at, so no onset is given. A clear window, in which it stays under 1 just above the plasmon, is looked for only where the plasmon lies under 5 eV.", "At 633 nm, depending on the polarisation, it reflects 45% along a, 44% along b and 43% along c, a contrast of 2 points.", "The absorption of a small sphere of it in water has no strong, clear peak between 0.5 and 5 eV, but rises to 38 μm² per μm³ by 5 eV. The sphere's plasmon needs ε₁ near −3.5 and a small ε₂.", "From 0.3 eV, the lowest energy that is looked at, to 1.77 eV, ε₁ is negative for one polarisation and positive for another, and that is the widest of several such stretches. But to count as hyperbolic it has to be larger in size than ε₂ in both, and no such range is 0.05 eV wide. Within that stretch it comes nearest at 0.90 eV, where ε is −13 + 30i along a, 6.9 + 26i along b and 8.6 + 20i along c."]}, "run_times": {"this_property": ["r²SCAN single point with independent-particle optics (10 atoms, 432 k-points, 77 empty bands, k·p interpolation between the k-points): 33 min on 4 vCPUs (AMD EPYC)."]}}